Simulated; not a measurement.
{"material": "Fm-3m Ir(100) on Fm-3m Co(100)", "family": "joints between two conductors", "design": {"substrate": "Co Fm-3m", "film": "Ir", "fit": 1}, "method": "One abrupt interface between two stoichiometric slabs in vacuum, at 0 K, with the film strained to the substrate. Indices are on the axes of each space group's standard setting. Each crystal was relaxed beforehand in r²SCAN+rVV10 in VASP. The learned potential PET-MAD ranked its faces and endings, and with D3 chose the arrangement, and but for magnetic metals and some other magnets set the film's thinning and inner displacements and each slab's far face, which DFT holds as they are. r²SCAN+rVV10 in our DFT code (PAW, 480 eV, dipole correction) relaxed up to 6 Å on each side of the interface, and the same atoms of each slab alone, for up to three pairs of endings. The values are those of the pair with the highest work of separation less the cost of its two cuts, which is the potential's less what the bare slabs gain in DFT.", "check_against_measurements": {"summary": "The works were compared with published values for 30 pairs. The 6 pairs of solid elements, whose values rest on estimated surface energies, were 0.27 J/m² off (root mean square), but the 24 of a metal on a carbide, nitride or boride, mostly measured as liquid drops and then raised by 28% (the median by which the solid metals' calculated surface energies exceed their liquids' measured surface tensions), were 1.3 J/m² too high on average, and their differences hardly beat predicting none (1.15 against 1.26 J/m²). The work functions of 41 faces, nearly all of elements, were 0.31 eV off, and 0.11 eV too low on average. Works between other compounds, and the distance, are unchecked. About a fifth of the library was added after this comparison: most of its magnets, ordered alloys and semimetals, every crystal of over 24 atoms, and those with Pr, Nd or a noble gas.", "properties": {"work of separation": {"bar": "missed, with an error in a change of 1.18 J/m², against a bar of 0.45 and 1.44 for predicting no change", "least_change_taken_as_resolved": "1.45 J/m²"}, "contact potential": {"bar": "missed, with an error in a change of 0.41 eV, against a bar of 0.30 and 0.82 for predicting no change", "least_change_taken_as_resolved": "0.45 eV"}}}, "warnings": ["Nothing tests how far the two crystals would react in time, or whether this interface could be grown. Other faces, endings or oxygen contents can give very different values."], "substrate": {"formula": "Co", "space_group": "Fm-3m", "lattice_lengths_A": [3.502, 3.502, 3.502], "face": "(100)", "cells_in_the_ending": 1, "outer_planes_before_relaxing": "Co, Co at 1.8 Å", "bare_work_function_eV": 4.47}, "film": {"formula": "Ir", "space_group": "Fm-3m", "lattice_lengths_A": [3.833, 3.833, 3.833], "face": "(100)", "cells_in_the_ending": 1, "outer_planes_before_relaxing": "Ir, Ir at 1.9 Å", "note": "The lattice lengths are the unstrained crystal's, and the bare levels the strained film's.", "bare_work_function_eV": 5.72}, "fit": "4 cells of Ir(100) on 5 of Co(100), with [01-1] along [01-3], in 30.7 Å² and 63 atoms; the film is strained by +2.2% and +2.2% in the plane and −1.5% along its normal", "values": {"work_of_separation_J_per_m2": 5.1, "shortest_distance_across_A": 2.34, "contact_potential_eV": 1.25}, "standard_errors": {}, "definitions": {"work_of_separation_J_per_m2": "The energy to part the interface into two relaxed slabs, with the film still strained.", "shortest_distance_across_A": "The shortest distance between an atom of the substrate and one of the film.", "contact_potential_eV": "The film's work function less the substrate's, on the bare faces that join."}, "search": ["the learned potential PET-MAD, with D3's dispersion, relaxed 32 placings, and has a work of separation of 5.39 J/m² for this one", "the potential has no spin, and was given Ni in place of Co", "in the search, ferromagnetic Co kept its bulk's structure throughout"], "other_endings": [], "bonding": "shortest distance across 2.34 Å (Ir–Co, the film's atom first); contacts within 1.17 times their covalent radii and 0.7 Å of both atoms' shortest: Ir–Co 29.3 per nm² at 2.34–2.65 Å", "structure": {"cell_A": [[2.476, 4.953, 0.0], [-4.953, 2.476, 0.0], [0.0, 0.0, 38.4]], "symbols": "Co Co Co Co Co Co Co Co Co Co Co Co Co Co Co Co Co Co Co Co Co Co Co Co Co Co Co Co Co Co Co Co Co Co Co Ir Ir Ir Ir Ir Ir Ir Ir Ir Ir Ir Ir Ir Ir Ir Ir Ir Ir Ir Ir Ir Ir Ir Ir Ir Ir Ir Ir", "substrate_atoms": 35, "positions_from_the_learned_potential_A": [[-2.48, 2.48, 7.3], [-1.24, 3.71, 9.05], [-2.48, 2.48, 10.8], [-1.24, 3.71, 12.56], [-2.48, 2.48, 14.31], [-1.24, 3.71, 16.06], [-2.48, 2.48, 17.81], [-2.48, 4.95, 7.3], [-1.24, 6.19, 9.05], [-2.48, 4.95, 10.8], [-1.24, 6.19, 12.56], [-2.48, 4.95, 14.31], [-1.24, 6.19, 16.06], [-2.48, 4.95, 17.81], [0.0, 0.0, 7.3], [-3.71, 3.71, 9.05], [0.0, 0.0, 10.8], [-3.71, 3.71, 12.56], [0.0, 0.0, 14.31], [-3.71, 3.71, 16.06], [0.0, 0.0, 17.81], [0.0, 2.48, 7.3], [1.24, 3.71, 9.05], [0.0, 2.48, 10.8], [1.24, 3.71, 12.56], [0.0, 2.48, 14.31], [1.24, 3.71, 16.06], [0.0, 2.48, 17.81], [0.0, 4.95, 7.3], [-1.24, 1.24, 9.05], [0.0, 4.95, 10.8], [-1.24, 1.24, 12.56], [0.0, 4.95, 14.31], [-1.24, 1.24, 16.06], [0.0, 4.95, 17.81], [-1.23, 2.47, 31.1], [0.63, 3.09, 29.32], [-1.23, 2.47, 27.42], [0.63, 3.09, 25.52], [-1.23, 2.47, 23.64], [0.66, 3.05, 21.73], [-1.23, 2.47, 19.91], [0.01, 4.94, 31.1], [-0.61, 0.61, 29.32], [0.01, 4.95, 27.42], [-0.61, 0.61, 25.52], [0.01, 4.95, 23.62], [-0.58, 0.64, 21.73], [0.01, 4.94, 20.04], [-3.7, 3.7, 31.1], [-1.85, 4.32, 29.32], [-3.71, 3.71, 27.42], [-1.85, 4.33, 25.52], [-3.7, 3.71, 23.65], [-1.88, 4.3, 21.73], [-3.71, 3.71, 19.72], [-2.46, 6.18, 31.1], [-3.09, 1.85, 29.32], [-2.47, 6.18, 27.42], [-3.09, 1.85, 25.52], [-2.47, 6.18, 23.64], [-3.11, 1.88, 21.73], [-2.47, 6.18, 19.91]], "relaxed_positions_A": [[-2.48, 2.48, 7.3], [-1.24, 3.71, 9.05], [-2.48, 2.48, 10.8], [-1.24, 3.71, 12.56], [-2.48, 2.47, 14.3], [-1.25, 3.69, 16.04], [-2.52, 2.43, 17.82], [-2.48, 4.95, 7.3], [-1.24, 6.19, 9.05], [-2.48, 4.95, 10.8], [-1.24, 6.19, 12.56], [-2.47, 4.95, 14.3], [-1.26, 6.21, 16.04], [-2.43, 4.9, 17.81], [0.0, 0.0, 7.3], [-3.71, 3.71, 9.05], [0.0, 0.0, 10.8], [-3.71, 3.71, 12.56], [-0.0, 0.01, 14.3], [-3.72, 3.71, 16.07], [-0.05, 0.05, 17.82], [0.0, 2.48, 7.3], [1.24, 3.71, 9.05], [0.0, 2.48, 10.8], [1.24, 3.71, 12.56], [0.01, 2.48, 14.3], [1.26, 3.7, 16.04], [0.05, 2.52, 17.82], [0.0, 4.95, 7.3], [-1.24, 1.24, 9.05], [0.0, 4.95, 10.8], [-1.24, 1.24, 12.56], [-0.0, 4.95, 14.32], [-1.22, 1.26, 16.04], [-0.0, 4.95, 17.6], [-1.22, 2.46, 31.1], [0.63, 3.08, 29.32], [-1.23, 2.47, 27.42], [0.63, 3.09, 25.51], [-1.23, 2.47, 23.64], [0.65, 3.08, 21.73], [-1.23, 2.47, 19.92], [0.01, 4.94, 31.1], [-0.61, 0.61, 29.32], [0.01, 4.94, 27.42], [-0.61, 0.61, 25.51], [0.01, 4.94, 23.63], [-0.6, 0.63, 21.73], [0.01, 4.94, 19.94], [-3.7, 3.7, 31.1], [-1.85, 4.32, 29.32], [-3.7, 3.7, 27.42], [-1.85, 4.32, 25.51], [-3.7, 3.7, 23.63], [-1.85, 4.3, 21.73], [-3.71, 3.71, 19.8], [-2.46, 6.18, 31.1], [-3.08, 1.84, 29.32], [-2.47, 6.18, 27.42], [-3.08, 1.85, 25.51], [-2.47, 6.18, 23.64], [-3.11, 1.85, 21.73], [-2.46, 6.18, 19.92]], "largest_force_eV_per_A": 0.045}, "run_times": ["structure search with the learned potential PET-MAD and D3 (63 atoms): 74 s on 16 vCPUs (AMD EPYC).", "r²SCAN+rVV10 relaxation of a slab in our DFT code, 3 runs (28 to 63 atoms): 38 to 543 s each on 16 vCPUs (AMD EPYC).", "r²SCAN+rVV10 single point of a slab in our DFT code, 3 runs (28 to 63 atoms): 26 to 491 s each on 16 vCPUs (AMD EPYC)."]}